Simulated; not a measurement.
{"formula": "NiRu2Ir2", "space_group": "C2/c", "property": "Mössbauer parameters", "of": {"nucleus": "99Ru"}, "method": {"name": "r²SCAN", "program": "dft", "known_error": "In our tests its isomer shifts missed 11 measured ones by 0.06 mm/s on average, of a range of 1.9."}, "notes": ["The parameters are for atoms at rest. Velocities are for the γ ray of 89.4 keV. The coupling is eQVzz, for the excited level's tabulated quadrupole moment Q of +231 mb (Stone, IAEA, INDC(NDS)-0833, 2021).", "The hyperfine field rests on the calculated magnetic order, leaves out its orbital and dipolar parts, which can be as large, and isn't given as a value. In our tests on two oxides, with parallel spins, it was 0.9 and 2.9 times the measured one.", "The isomer shift is against Ru metal, from the density at the nucleus by a straight line that is fitted to the measured shifts of 11 sites. Four of those are complex ions, which we calculated in salts of our own choice. We haven't compared this nucleus's calculated couplings with measured ones.", "Spin–orbit coupling is left out, which can move the gradients at and beside Ir. In our tests it moved some heavy elements' by next to nothing, and Bi's in Bi₂Se₃ by over half.", "The gradients are those of the magnetic state, whose order, uneven filling of the orbitals or slight distortion can give a site a gradient or an asymmetry that the structure's symmetry forbids."], "caution": "The crystal's structure or ground state is in some doubt; see the notes after the results.", "values": {"sites": {"Ru": {"isomer_shift_mm_per_s": -0.08, "quadrupole_coupling_mm_per_s": -0.15, "Vzz_1e21_V_per_m2": -1.9, "asymmetry": 0.21, "Vzz_axis": "at 18° to its shortest bond (to Ru)", "contact_hyperfine_field_T": null}}}, "structure": {"cell": {"a": 9.012, "b": 4.641, "c": 6.806, "beta": 111.11}, "sites": [["Ni", "4e", 0, 0.1659, 0.25], ["Ru", "8f", 0.1021, 0.3325, 0.9494], ["Ir", "8f", 0.1961, 0.165, 0.6449]], "relaxed_in": "r²SCAN", "starting_structure": "a calculated one from the Alexandria database"}, "ground_state": {"method": "r²SCAN", "program": "dft", "energy_above_hull_meV_per_atom": 62, "magnetic_order": "ferromagnetic"}, "notes_on_the_results": {"notes": ["At Ru the calculation gives a contact hyperfine field of −4.2 T, counted as positive along the crystal's net spin moment.", "By Löwdin's projections, Ru's d orbitals hold 7.24 electrons, and dxy + dx²−y² − (dxz + dyz)/2 − dz² is +0.01, with z along the axis of Vzz. These counts move charge from anions to cations, so they compare only between sites with like neighbours, and to about 0.03 electron. A positive imbalance makes Vzz more positive, but uneven p orbitals, which aren't counted, often outweigh it.", "The remaining notes are on the crystal's structure and ground state.", "DFT often gives a metal weak moments that the real one lacks, so this one's may not be real."]}, "run_times": {"this_property": ["r²SCAN single point with electric field gradients, 2 runs (10 atoms, spin-polarised): 2.9 min (1,568 k-points) and 5.8 min (3,200 k-points) on 16 vCPUs (Intel Xeon).", "r²SCAN single point (10 atoms, 720 k-points, spin-polarised): 51 s on 16 vCPUs (AMD EPYC).", "Together these used 2.5 vCPU-hours."]}}